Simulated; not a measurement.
{"title": "The residual resistivity of amorphous Ta36Al54C10", "composition, at.%": {"Ta": 35.7, "Al": 54.3, "C": 10.0}, "series": ["The residual resistivity of amorphous Ta–Al–C with Ta:Al about 2:3", "The residual resistivity of amorphous Ta–Al–C with about 10 at.% C"], "method": "The Kubo–Greenwood formula, summed by our own script on the levels and velocities of plane-wave PAW DFT in VASP 6.6.1, in r²SCAN, PBEsol and LDA, all on structures that PBEsol relaxed at 520 eV on 2×2×2 k-points. Each method has one self-consistent run on each cell, on 8 other inequivalent k-points, at 400 eV, with a Gaussian smearing of 0.1 eV and the PBE PAW datasets C, Al and Ta. The runs have no spin, and no moments were tried. A periodic cell conducts perfectly by itself, so each one's conductivity, as a mean over directions, was summed with an added scattering rate η of 0.1 to 0.5 eV (a Lorentzian's half width), and fitted to 1/(ρ + aη) + cη. The result is the cells' mean ρ, and the extrapolation is our own. The atoms are at rest, so it leaves out phonons, as well as grain boundaries, surfaces, spin–orbit coupling and localisation beyond the cell.", "structures found by": "Three glasses of 140 atoms in a cube were quenched on the learned potential PET-MAD-XS, which has no spin, with every mass set to 40 u. Each random packing was held at 4200 K for 4 ps, cooled to 1260 K at a fixed volume, in 20 ps, and then further at zero pressure. The learned potential PET-MAD relaxed its atoms, and PBEsol then relaxed those and its volume. That is a far faster quench than any real one, and a deposited film may be less dense, differently ordered, partly crystalline or of several phases.", "our tests": "We haven't tested the size of the glass's cell, or the speed of its quench.", "lab check": "This method missed its lab check on glasses. r²SCAN (or PBEsol, for one with moments) was off by a factor of 1.5 on average, where our limit for passing is 1.35, against the measured resistivities of 14 amorphous alloys of transition metals with Si, Al or N. It was too low for 12 of them, and sevenfold too low for the richest in Si. It also put two of Ti with Si in the wrong order, among three pairs that differ only in composition. All were of two elements, only one had N, and none had Cu, Ru, Rh, Ir, B, C, O or two transition metals.", "results": {"r²SCAN": {"the residual resistivity, in µΩ·cm": 194, "the same from each cell alone, µΩ·cm": [195, 207, 179], "the same from η of 0.2 to 0.6 eV, µΩ·cm": 190, "states at the Fermi level, per eV and atom": 0.4}, "PBEsol": {"the residual resistivity, in µΩ·cm": 184, "the same from each cell alone, µΩ·cm": [184, 198, 169], "the same from η of 0.2 to 0.6 eV, µΩ·cm": 181, "states at the Fermi level, per eV and atom": 0.44}, "LDA": {"the residual resistivity, in µΩ·cm": 183, "the same from each cell alone, µΩ·cm": [183, 197, 168], "the same from η of 0.2 to 0.6 eV, µΩ·cm": 180, "states at the Fermi level, per eV and atom": 0.45}}, "the methods' range, as % of their mean": 6, "each element's rough share of the states at the Fermi level within the atoms' spheres, in r²SCAN, %": {"Ta": 86, "Al": 11, "C": 3}, "the relaxed cells, in PBEsol": {"density, g/cm³": 8.52, "shortest and typical distance from an atom of the first element to the nearest of the second, Å": {"C–C": [2.68, 3.14], "C–Ta": [2.03, 2.11], "C–Al": [1.96, 2.12], "Ta–Ta": [2.59, 2.86], "Ta–Al": [2.54, 2.7], "Al–Al": [2.42, 2.61]}}, "the first cell": {"vectors, Å": [[13.006, 0.0, 0.0], [0.0, 13.006, 0.0], [0.0, 0.0, 13.006]], "atoms, Å": [["C", 3.62, 5.26, 10.22], ["C", 12.15, 7.14, 1.29], ["C", 12.76, 12.86, 0.42], ["C", 2.12, 7.65, 9.89], ["C", 10.45, 12.78, 3.39], ["C", 0.1, 1.4, 2.69], ["C", 9.66, 11.63, 6.47], ["C", 4.05, 10.59, 8.42], ["C", 8.72, 6.46, 3.08], ["C", 5.8, 7.98, 7.96], ["C", 11.77, 10.17, 1.88], ["C", 0.18, 1.93, 9.76], ["C", 0.26, 3.73, 0.67], ["C", 1.96, 3.91, 8.2], ["Al", 9.55, 6.84, 11.48], ["Al", 1.79, 10.48, 2.74], ["Al", 1.87, 12.16, 10.34], ["Al", 0.41, 6.04, 7.13], ["Al", 6.12, 9.87, 0.38], ["Al", 4.16, 7.0, 0.31], ["Al", 4.81, 11.63, 6.91], ["Al", 2.54, 1.11, 12.14], ["Al", 6.2, 12.72, 0.74], ["Al", 1.92, 7.61, 12.0], ["Al", 0.56, 9.79, 11.72], ["Al", 10.69, 10.91, 8.08], ["Al", 8.63, 11.2, 9.88], ["Al", 10.31, 0.65, 12.29], ["Al", 6.44, 3.04, 5.3], ["Al", 8.93, 7.17, 6.07], ["Al", 4.23, 1.99, 6.63], ["Al", 12.76, 10.11, 6.59], ["Al", 4.2, 1.6, 1.37], ["Al", 7.93, 9.54, 4.21], ["Al", 7.79, 5.04, 1.76], ["Al", 10.13, 7.97, 3.61], ["Al", 6.88, 12.84, 8.79], ["Al", 9.04, 2.1, 5.7], ["Al", 1.87, 0.75, 6.69], ["Al", 1.99, 0.4, 2.62], ["Al", 2.83, 5.08, 12.21], ["Al", 5.18, 1.94, 9.13], ["Al", 3.29, 4.87, 2.11], ["Al", 5.17, 1.02, 11.67], ["Al", 9.14, 6.1, 8.7], ["Al", 2.99, 6.32, 6.78], ["Al", 11.48, 4.54, 12.52], ["Al", 7.93, 9.06, 11.32], ["Al", 8.72, 8.89, 8.51], ["Al", 9.64, 3.09, 0.83], ["Al", 5.47, 6.46, 2.42], ["Al", 0.42, 1.37, 4.71], ["Al", 4.35, 4.63, 5.17], ["Al", 8.9, 1.55, 10.07], ["Al", 11.49, 1.92, 6.48], ["Al", 0.02, 7.82, 9.87], ["Al", 3.85, 13.0, 4.75], ["Al", 7.81, 0.67, 12.08], ["Al", 8.33, 2.8, 3.29], ["Al", 6.76, 3.11, 11.34], ["Al", 1.89, 5.63, 4.3], ["Al", 6.9, 7.23, 9.56], ["Al", 6.42, 11.49, 11.19], ["Al", 11.61, 4.27, 2.24], ["Al", 7.33, 11.22, 2.35], ["Al", 4.45, 7.37, 4.75], ["Al", 10.96, 5.19, 6.88], ["Al", 12.5, 4.12, 4.91], ["Al", 3.75, 3.24, 10.9], ["Al", 1.53, 8.46, 7.95], ["Al", 6.92, 4.5, 8.95], ["Al", 11.33, 2.59, 10.47], ["Al", 3.58, 10.15, 4.63], ["Al", 8.28, 4.64, 6.52], ["Al", 11.17, 8.15, 8.09], ["Al", 5.32, 9.08, 2.69], ["Al", 7.42, 2.28, 7.77], ["Al", 10.09, 8.9, 0.47], ["Al", 3.43, 2.57, 3.85], ["Al", 9.1, 4.26, 10.86], ["Al", 7.72, 11.08, 6.95], ["Al", 10.94, 12.22, 10.24], ["Al", 7.05, 2.25, 1.02], ["Al", 6.6, 8.68, 6.2], ["Al", 5.96, 11.33, 4.56], ["Al", 11.8, 7.53, 5.63], ["Al", 5.39, 4.37, 0.35], ["Al", 7.13, 6.79, 12.78], ["Al", 3.96, 11.65, 12.13], ["Al", 5.1, 8.49, 11.36], ["Ta", 12.59, 6.7, 3.22], ["Ta", 6.0, 9.83, 8.95], ["Ta", 5.45, 5.52, 11.07], ["Ta", 7.9, 8.12, 1.95], ["Ta", 9.44, 0.33, 7.7], ["Ta", 2.68, 7.75, 2.64], ["Ta", 9.99, 5.16, 4.22], ["Ta", 1.64, 5.52, 9.68], ["Ta", 5.83, 6.18, 6.88], ["Ta", 10.05, 9.68, 5.79], ["Ta", 2.07, 11.24, 7.68], ["Ta", 10.17, 6.32, 1.35], ["Ta", 12.39, 9.63, 3.93], ["Ta", 4.27, 11.62, 2.23], ["Ta", 8.62, 12.42, 4.62], ["Ta", 9.13, 0.39, 1.73], ["Ta", 10.99, 1.89, 3.52], ["Ta", 9.98, 10.72, 2.75], ["Ta", 12.91, 3.45, 8.31], ["Ta", 5.71, 3.67, 2.83], ["Ta", 1.61, 8.33, 5.19], ["Ta", 6.49, 0.49, 6.09], ["Ta", 11.4, 12.34, 5.3], ["Ta", 4.05, 4.31, 8.29], ["Ta", 6.18, 0.85, 3.31], ["Ta", 2.29, 1.84, 9.11], ["Ta", 8.66, 11.18, 12.88], ["Ta", 0.32, 8.92, 1.19], ["Ta", 0.76, 3.29, 11.49], ["Ta", 1.26, 11.72, 5.01], ["Ta", 10.73, 9.35, 10.69], ["Ta", 12.08, 7.23, 12.22], ["Ta", 1.97, 3.47, 6.1], ["Ta", 11.51, 5.41, 9.87], ["Ta", 12.19, 1.9, 0.79], ["Ta", 0.91, 5.71, 0.94], ["Ta", 3.2, 9.53, 0.51], ["Ta", 7.09, 5.7, 4.36], ["Ta", 4.36, 12.4, 9.53], ["Ta", 12.97, 10.58, 9.29], ["Ta", 0.99, 3.27, 2.71], ["Ta", 1.53, 11.75, 0.31], ["Ta", 4.0, 8.95, 7.04], ["Ta", 4.13, 7.15, 9.17], ["Ta", 9.82, 3.29, 8.32], ["Ta", 12.97, 0.53, 11.41], ["Ta", 2.93, 9.63, 10.09], ["Ta", 12.66, 0.27, 8.4], ["Ta", 12.44, 12.35, 2.48], ["Ta", 11.54, 11.14, 12.94]]}, "run_times": ["melting and quenching, on the learned potential PET-MAD-XS, 3 runs (140 atoms): 1,540 to 1,586 s each on 4 vCPUs (AMD EPYC).", "relaxations with the learned potential PET-MAD, and not DFT, 3 runs (140 atoms): 23 to 53 s each on 4 vCPUs (AMD EPYC).", "PBEsol relaxation, in VASP, 3 runs (140 atoms): 1,486 to 2,335 s each on 32 vCPUs (AMD EPYC, Intel Xeon).", "r²SCAN single point with optical matrix elements, in VASP, 3 runs (140 atoms): 535 to 912 s each on 32 vCPUs (AMD EPYC, Intel Xeon).", "PBEsol single point with optical matrix elements, in VASP, 3 runs (140 atoms): 423 to 437 s each on 32 vCPUs (AMD EPYC).", "LDA single point with optical matrix elements, in VASP, 3 runs (140 atoms): 291 to 490 s each on 32 vCPUs (AMD EPYC)."]}